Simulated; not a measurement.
{"formula": "Sr4Cu2O7", "space_group": "P2_1/c", "property": "Seebeck coefficient against doping and temperature", "of": {"carriers": "electrons"}, "method": {"name": "Boltzmann equation at a constant relaxation time, on r²SCAN's bands with spin–orbit coupling", "program": "The DFT code and BoltzTraP2 26.3.1", "known_error": "In our only tests with gaps over 1 eV in r²SCAN, on three oxides and TiCoSb, whose gaps reach 2.2 eV, it fell short of all 14 measured coefficients, typically by a third. Our checks add no k-points between the lines that a note describes, so a value can occasionally be off by several times what they show, above all where many bands cross near an edge, as in a supercell."}, "notes": ["Each mass is that of one parabolic band with as many electrons and the same conductivity or Seebeck coefficient. Those are of the electrons alone, and count the undoped crystal's own among them.", "The values without an axis are for grains of all orientations side by side. In so low a symmetry the axes are the conductivity's principal ones, which are found anew at each doping and temperature.", "While one sign of carrier conducts, the coefficient depends on how the relaxation time changes with energy, and not on its length. The second set of values has scattering in proportion to the density of states, which in doped crystals missed measurements by more, nearly always falling short, and sometimes had the wrong sign.", "The highest power factor is sought among the dopings of 10¹⁷ to 10²¹ per cm³ that give the coefficient the carriers' own sign, and leave the Fermi level within 0.5 eV of the gap.", "Doping only moves the Fermi level in the static crystal's bands, which is crude at 10²¹ per cm³. Phonon drag and polarons are left out, and whether the crystal can be so doped or so heated isn't calculated.", "The remaining notes are on the crystal's structure and ground state.", "In our tests on oxides and fluorides of Cu or Ag that is beyond divalent, the gap in r²SCAN was typically 45 to 65% narrower than HSE06's, which may itself be too wide."], "caution": "Some of these results are doubtful; see the notes after them.", "structure": {"cell": {"a": 6.711, "b": 5.449, "c": 10.74, "beta": 113.7}, "sites": [["Sr", "4e", 0.2876, 0.2247, 0.2051], ["Sr", "4e", 0.2876, 0.7339, 0.4397], ["Cu", "4e", 0.0006, 0.2437, 0.3831], ["O", "2a", 0, 0, 0], ["O", "4e", 0.0007, 0.5066, 0.7749], ["O", "4e", 0.3081, 0.7277, 0.1892], ["O", "4e", 0.3092, 0.2361, 0.4646]], "relaxed_in": "r²SCAN", "starting_structure": "a calculated one from the Materials Project"}, "values": {"net_doping_per_cm3": [1e+18, 1e+19, 1e+20, 1e+21], "seebeck_coefficient_microvolt_per_K": {"300 K": [-681, -483, -286, -103], "600 K": [-745, -548, -350, -152], "900 K": [-182, -525, -372, -170]}, "seebeck_coefficient_with_scattering_by_density_of_states_microvolt_per_K": {"300 K": [-639, -440, -242, -51], "600 K": [-702, -508, -310, -110], "900 K": [70, -453, -341, -140]}, "seebeck_coefficient_by_axis_microvolt_per_K": {"best conducting": {"300 K": [-686, -487, -290, -110], "600 K": [-749, -552, -354, -156], "900 K": [-163, -525, -375, -173]}, "second": {"300 K": [-668, -470, -272, -83], "600 K": [-726, -529, -330, -130], "900 K": [null, -529, -355, -152]}, "third": {"300 K": [-695, -496, -300, -117], "600 K": [-760, -564, -365, -169], "900 K": [-385, -522, -386, -184]}}, "conductivity_over_relaxation_time_1e18_per_ohm_m_s": {"300 K": [0.0093, 0.093, 0.91, 6.9], "600 K": [0.0052, 0.051, 0.5, 4.2], "900 K": [0.013, 0.035, 0.33, 2.8]}, "conductivity_over_relaxation_time_by_axis_1e18_per_ohm_m_s": {"best conducting": {"300 K": [0.014, 0.14, 1.3, 10], "600 K": [0.0078, 0.078, 0.76, 6.4], "900 K": [0.02, 0.055, 0.5, 4.4]}, "second": {"300 K": [0.0092, 0.091, 0.88, 6.1], "600 K": [0.0044, 0.044, 0.43, 3.3], "900 K": [0.0099, 0.027, 0.26, 2.1]}, "third": {"300 K": [0.0052, 0.052, 0.51, 4.2], "600 K": [0.0033, 0.032, 0.32, 2.8], "900 K": [0.0079, 0.024, 0.22, 2.0]}}, "undoped_seebeck_coefficient_microvolt_per_K": {"600 K": null, "900 K": null}, "undoped_seebeck_coefficient_with_scattering_by_density_of_states_microvolt_per_K": {"600 K": 457, "900 K": 216}, "undoped_seebeck_coefficient_by_axis_microvolt_per_K": {"best conducting": {"600 K": null, "900 K": -1}, "second": {"600 K": null, "900 K": null}, "third": {"600 K": -507, "900 K": -270}}, "undoped_conductivity_over_relaxation_time_1e18_per_ohm_m_s": {"600 K": 0.00028, "900 K": 0.012}, "undoped_conductivity_over_relaxation_time_by_axis_1e18_per_ohm_m_s": {"best conducting": {"600 K": 0.00046, "900 K": 0.019}, "second": {"600 K": 0.00023, "900 K": 0.0099}, "third": {"600 K": 0.00015, "900 K": 0.0069}}, "undoped_carriers_of_each_sign_per_cm3": {"600 K": 2.6e+16, "900 K": 1.9e+18}, "fermi_level_above_the_conduction_band_bottom_eV": {"300 K": [-0.15, -0.09, -0.03, 0.05], "600 K": [-0.37, -0.25, -0.13, 0.0], "900 K": [-0.53, -0.41, -0.24, -0.05]}, "conductivity_mass_in_electron_masses": {"300 K": [3.0, 3.0, 3.1, 4.1], "600 K": [5.5, 5.5, 5.6, 6.7], "900 K": [8.5, 8.5, 8.6, 10]}, "seebeck_mass_in_electron_masses": {"300 K": [4.3, 4.3, 4.2, 3.7], "600 K": [3.5, 3.5, 3.5, 3.1], "900 K": [2.8, 2.8, 2.8, 2.5]}, "highest_power_factor_over_relaxation_time_1e10_W_per_m_K2_s": {"300 K": 9.8, "600 K": 10, "900 K": 8.5}, "doping_at_that_power_factor_per_cm3": {"300 K": 4e+20, "600 K": 6e+20, "900 K": 7e+20}, "seebeck_coefficient_at_that_power_factor_microvolt_per_K": {"300 K": -178, "600 K": -198, "900 K": -202}, "gap_of_these_bands_eV": 1.08}, "ground_state": {"method": "r²SCAN", "program": "dft", "energy_above_hull_meV_per_atom": 0, "magnetic_order": "none"}, "notes_on_the_results": {"notes": ["The undoped crystal's own electrons and holes change the coefficient by 10 μV/K or more up to 10¹⁹ per cm³ at 900 K, and the second set's often at heavier doping and lower temperature too. Those values hang on the gap, and on giving electrons and holes the same relaxation time. r²SCAN usually makes a gap too narrow.", "The bands have a gap of 1.08 eV, against a gap of 1.09 eV without spin–orbit coupling.", "Within 0.3 eV of their bottom, the conduction bands have minima at a point near k = (0.07, 0.35, −0.23) (2 valleys) and at Γ (one valley, 0.14 eV higher). Here k is in the reciprocal axes of the conventional cell. Valleys with a barrier of under 15 meV between them count as one. Where two bands cross, the interpolation can make the crossing look like a valley.", "The sums count the calculated bands' states within 1.2 eV of the band edges, with BoltzTraP2's limit on the Fermi function's argument (fd._FD_XMAX) set to 60. For the second set, our script finds the mean squared velocity at each energy in bins of 0.005 meV, on up to eight randomly shifted k-meshes.", "BoltzTraP2 interpolated the bands from 1,790 k-points that symmetry leaves distinct, and misses further points near the edges by about 1 meV. The crystal's lattice planes lie up to 9.8 Å apart, so each k-point near a band edge was put on a line of 16 across the zone, at right angles to those planes. As a check, the sums were repeated with lines of half as many, and with a Fourier series that is smoother from one line to the next, each time with other random shifts. That changes the given tables of Seebeck coefficients and conductivities by 5% or less, with a coefficient's size taken as at least 86 μV/K and at most 500. Any that it changes by over 5%, or doesn't give, is null, as is an axis's coefficient wherever its conductivity is. So is any mass or power factor that rests on one, or itself changes by over 10%, or whose best doping isn't settled.", "The undoped values hang on the gap, and the coefficient above all on the assumption that electrons and holes have the same relaxation time. At 600 K they hold only for a perfect crystal, since a real one's defects can outnumber so few carriers. At 300 K so few carriers cross the gap that they aren't given."]}, "run_times": {"this_property": ["r²SCAN+SOC single point with band energies, 3 runs (26 atoms, 36 k-points): from 36 s (bands at 17 k-points) to 95 s (bands at 139 k-points) on 16 vCPUs (AMD EPYC), summing to 2.9 min.", "r²SCAN+SOC single point with band energies, 10 runs (26 atoms, 36 k-points): from 2.7 min to 8.9 min (both of those: bands at 164 k-points) on 16 vCPUs (Intel Xeon), summing to 52 min.", "BoltzTraP2, band interpolation and Boltzmann transport, 3 runs (26 atoms, 28 bands): from 21 s (902 irreducible k-points) to 37 s (1,790 irreducible k-points) on 4 vCPUs, summing to 92 s.", "BoltzTraP2, band interpolation and search for valleys (26 atoms, 28 bands, 155 irreducible k-points): 3 s on 4 vCPUs (Intel Xeon).", "Together these used 15 vCPU-hours."]}}